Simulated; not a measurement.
{"kind": "a ferroelectric domain wall in a random alloy", "material": "Hf₀.₇₅₀Zr₀.₂₅₀O₂", "phase": "the polar orthorhombic phase (Pca2₁), with its long axis a, its polar and spacer layers of oxygen stacked along b, and its polar axis c. Its non-polar parent is taken as the cubic fluorite", "condition": "on its own relaxed lattice", "wall": "180° wall on (010), with the tetragonal pattern reversed and the polar layers in register, which is locally Pbca", "domains": "B is A under the operation (a,b,−c) about a cation's site of the cubic fluorite. The tetragonal pattern is the oxygen columns' alternating shift along a.", "route": "As the wall moves, the threefold oxygens pass through the cations' plane, into the next tetrahedron along c. A layer that is half switched shears towards the monoclinic phase, and isn't counted as a form of this wall.", "method": "Plane-wave PAW DFT at 0 K, with no applied field and no zero-point energy, in the DFT code, whose builds are named with the runs below. The main method is r²SCAN+rVV10, on whose forces the structures were relaxed. The periodic cell has 168 sites and two walls, and is 35 Å long. It holds one random arrangement (number 2), with the guests spread evenly over the planes, and its lattice is the single domain's, relaxed in the host's shape. The wall's energy is the mean of four walls, from two cells in which the domains have changed places, so that the alloy's local preference for either domain cancels. One wall was then put at four places, 5.0 Å apart, which climbing elastic bands join. The learned potential PET-MAD proposed starts and steps. It relaxed 6 shaken copies of each single domain, 11 of each place of the wall and several starting paths for each band, and DFT tried the lowest. A copy of a single domain in which a row had reversed wasn't counted, though in a rich alloy one can be lower. The values in r²SCAN, PBEsol, LDA and HSE06 are single points on the main method's structures, stretched as each one's lattice of the pure host is, which tend to agree better than separate relaxations would. In a rich alloy the pure host's stretch leaves the other methods under stress. The DFT code's energies are on a shifted 2×2×1 k-mesh, at a cutoff of 540 eV (510 in HSE06). Its search for lower electronic states was on for each of those points, which were closed shells, without spin.", "numerical_checks": "One arrangement in a small cell is only a sample. Along one series of AlScN the wall's energy strayed from a smooth trend by up to about 20%. Barriers hold only for the cell that is named, since in AlN eight lone defects' effects on one changed by 100% of their mean size, on average, in a cell of twice the area.", "series": ["The 180° wall on (010), with the tetragonal pattern reversed and the polar layers in register, which is locally Pbca, moving so that the threefold oxygens pass through the cations' plane, into the next tetrahedron along c, in HfO₂ alloyed with Zr, in arrangement 2, changing the share of its Hf that is replaced", "The 180° wall on (010), with the tetragonal pattern reversed and the polar layers in register, which is locally Pbca, moving so that the threefold oxygens pass through the cations' plane, into the next tetrahedron along c, in HfO₂ with about 25% of its Hf replaced, in arrangement 2, changing the guests"], "lab_check": "No measured wall energy, barrier or binding energy was found for HfO₂ or ZrO₂, so these values are unchecked. Of the first twelve 180° walls calculated in Hf₀.₅Zr₀.₅O₂, the main method's lowest is the one that is locally Pbca, which is the one that has been imaged (PMC8814215). That is a weak test, since earlier calculations agree. A preprint's line scans find more La at two of HfO₂'s walls than in the domains (arXiv:2603.15041), and our mark, set beforehand, was that La paired with a vacancy binds by over 0.05 eV at more than half of the walls. It does so at four of the six that were calculated, one of them by only 0.07 eV, and the other two give no binding, since the vacancy hops. That too is weak, as it tests only a sign, and our rule for telling a hop was settled after those runs.", "wall_energy_mJ_per_m2": {"r²SCAN+rVV10": -34, "r²SCAN": -23, "PBEsol": -27, "LDA": -35, "HSE06": -16}, "mean_barrier_of_the_three_steps_in_both_directions_mJ_per_m2": {"r²SCAN+rVV10": 243, "r²SCAN": 251, "PBEsol": 238, "LDA": 253, "HSE06": 273}, "agreement": "The methods agree on the sign of the wall's energy, and span 54% of the largest value. The methods agree on the sign of the mean barrier to one step of the wall, and span 13% of the largest value.", "frame": "The wall lies in the xy plane, with the domain A above it and B below, and a step moves it upwards, so that B grows. From the non-polar parent, A's cations are shifted against its anions towards +x, and B's towards −x, and at a 90° wall both towards +z as well. A row is a line of atoms along x.", "steps": [{"band": 1, "cations_beside_the_oxygens_that_move": {"Zr": 2, "Hf": 6}, "barrier_upwards_and_downwards_eV": {"r²SCAN+rVV10": [0.794, 0.792], "r²SCAN": [0.824, 0.822], "PBEsol": [0.779, 0.776], "LDA": [0.815, 0.813], "HSE06": [0.899, 0.896]}}, {"band": 2, "cations_beside_the_oxygens_that_move": {"Hf": 6, "Zr": 2}, "barrier_upwards_and_downwards_eV": {"r²SCAN+rVV10": [0.832, 0.845], "r²SCAN": [0.864, 0.876], "PBEsol": [0.813, 0.824], "LDA": [0.848, 0.861], "HSE06": [0.936, 0.943]}}, {"band": 3, "cations_beside_the_oxygens_that_move": {"Zr": 2, "Hf": 6}, "barrier_upwards_and_downwards_eV": {"r²SCAN+rVV10": [0.78, 0.772], "r²SCAN": [0.81, 0.804], "PBEsol": [0.766, 0.76], "LDA": [0.802, 0.793], "HSE06": [0.886, 0.885]}}], "in_r²SCAN+rVV10": {"lattice_Å": {"a": 5.241, "b": 5.028, "c": 5.053}, "shift_between_the_domains_as_a_share_of_the_pure_host's": 1.004, "wall's_area_in_the_cell_Å2": 53.0, "pure_host's_wall_energy_mJ_per_m2": -39, "bonds_and_charges": {"about": "An ion's neighbours are the counter-ions within 1.27 times the mean of its three shortest bonds.", "in_a_single_domain": {"O": {"least_and_most_Bader_charge": [-1.37, -1.34]}, "Hf": {"ions_by_number_of_neighbours": {"7": 42}, "shortest_mean_longest_bond_Å": [2.023, 2.144, 2.24], "least_and_most_Bader_charge": [2.73, 2.73]}, "Zr": {"ions_by_number_of_neighbours": {"7": 14}, "shortest_mean_longest_bond_Å": [2.029, 2.157, 2.253], "least_and_most_Bader_charge": [2.69, 2.69]}}, "within_2.9_Å_of_the_walls": {"O": {"least_and_most_Bader_charge": [-1.37, -1.34]}, "Hf": {"ions_by_number_of_neighbours": {"7": 11}, "shortest_mean_longest_bond_Å": [2.028, 2.142, 2.218], "least_and_most_Bader_charge": [2.73, 2.73]}, "Zr": {"ions_by_number_of_neighbours": {"7": 5}, "shortest_mean_longest_bond_Å": [2.031, 2.156, 2.234], "least_and_most_Bader_charge": [2.69, 2.69]}}}, "about_the_shift_between_the_domains": "It's the oxygens' travel on this route, which grows as the polar distortion weakens."}, "gap_on_the_k-mesh,_which_misses_Γ,_in_a_single_domain_and_with_the_walls_eV": {"r²SCAN+rVV10": [4.86, 4.81], "HSE06": [5.98, 5.93]}, "structure_in_r²SCAN+rVV10": {"about": "The atoms within 2.9 Å of the plane where the domains were joined, in Å.", "cell": [[5.053, 5.241, 0.0], [-5.053, 5.241, 0.0], [0.025, 0.001, 35.137]], "atoms": ["O -0.633 1.948 -2.113", "O -3.169 5.908 -2.134", "O -0.622 4.575 -2.887", "O 1.912 3.298 -2.899", "O -0.613 7.187 -2.125", "O -3.151 0.666 -2.125", "O -5.674 4.565 -2.885", "O -3.135 3.288 -2.892", "Hf 0.021 0.178 -1.154", "Zr 2.549 2.446 -1.165", "Hf 0.030 5.417 -1.161", "Hf -2.503 2.438 -1.159", "O 1.271 1.371 0.217", "O -1.242 6.484 0.207", "O 1.248 3.880 -0.220", "O 3.777 4.004 -0.218", "O 1.286 6.602 0.219", "O -1.247 1.254 0.229", "O -3.803 3.870 -0.240", "O -1.271 3.978 -0.234", "Hf -0.019 2.799 1.156", "Zr -2.536 5.063 1.158", "Zr -0.014 8.036 1.161", "Hf 2.506 5.064 1.158", "O 0.631 1.945 2.884", "O -1.884 5.920 2.888", "O 0.625 4.574 2.118", "O 3.143 3.290 2.118", "O 0.635 7.188 2.899", "O -1.901 0.668 2.888", "O -4.423 4.571 2.125", "O -1.890 3.279 2.121"]}, "run_times": ["r²SCAN+rVV10 relaxation of the unit cell, with starts or steps proposed by the learned potential PET-MAD, and its Berry phases (12 atoms): 73 s on 8 vCPUs (AMD EPYC).", "r²SCAN+rVV10 relaxations and elastic bands of a clean wall in the DFT code, with starts or steps proposed by the learned potential PET-MAD (84 atoms): 2,595 s on 8 vCPUs (AMD EPYC).", "r²SCAN+rVV10 single points, with a search for lower electronic states (84 atoms): 558 s on 8 vCPUs (AMD EPYC).", "r²SCAN+rVV10 relaxations of the alloy's two single domains, in the DFT code, with starts or steps proposed by the learned potential PET-MAD (168 atoms): 278 s on 16 vCPUs (AMD EPYC).", "r²SCAN+rVV10 relaxations of the alloy with the wall at one place, in the DFT code, with starts or steps proposed by the learned potential PET-MAD, 5 runs (168 atoms): 143 to 267 s each on 16 vCPUs (AMD EPYC).", "r²SCAN+rVV10 elastic bands of one step of the wall, in the DFT code, with starts or steps proposed by the learned potential PET-MAD, 3 runs (168 atoms): 746 to 955 s each on 16 vCPUs (AMD EPYC).", "r²SCAN+rVV10 single points, with a search for lower electronic states (168 atoms): 1,643 s on 16 vCPUs (AMD EPYC).", "r²SCAN relaxation of the unit cell, with starts or steps proposed by the learned potential PET-MAD, and its Berry phases (12 atoms): 61 s on 8 vCPUs (AMD EPYC).", "r²SCAN single points, with a search for lower electronic states (168 atoms): 1,715 s on 16 vCPUs (AMD EPYC).", "PBEsol relaxation of the unit cell, with starts or steps proposed by the learned potential PET-MAD, and its Berry phases (12 atoms): 63 s on 8 vCPUs (AMD EPYC).", "PBEsol single points, with a search for lower electronic states (168 atoms): 2,512 s on 16 vCPUs (Intel Xeon).", "LDA relaxation of the unit cell, with starts or steps proposed by the learned potential PET-MAD, and its Berry phases (12 atoms): 55 s on 8 vCPUs (AMD EPYC).", "LDA single points, with a search for lower electronic states (168 atoms): 330 s on 16 vCPUs (AMD EPYC).", "HSE06 relaxation of the unit cell, with starts or steps proposed by the learned potential PET-MAD (12 atoms): 63 s on 8 vCPUs (AMD EPYC).", "HSE06 single points, with a search for lower electronic states (168 atoms): 13,007 s on 16 vCPUs (Intel Xeon)."]}